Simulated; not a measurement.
{"formula": "CsKTlCl3", "space_group": "P2_1/m", "property": "orbital make-up of the electronic states", "method": {"name": "r²SCAN+rVV10, with Löwdin's projections of the states", "program": "our DFT code", "known_error": "In our tests on 61 crystals, our DFT code and VASP agreed within 0.05 eV on a centre and 1 point on a share nine times in ten, but another choice of orbitals often changes a share by 10 to 60% of itself, and typically moves a centre by 0.1 eV, or by 0.3 for an early metal's d and 0.7 for a metal's p."}, "notes": ["Our DFT code projects the states on free atoms' orbitals, made orthogonal by Löwdin's method, and our own script averages over energy, so counts and shares are approximate.", "A shell's centre is the mean energy of the middle 80% of its filled states, over all its element's atoms, and its marks are the means around their 10% and 90% points. Its count includes its share of the bonds, so a formally empty shell has one too.", "Energies are from the valence-band top, and states are counted down to −17 eV. A shell may have gaps between its marks, so its centre is a mean and needn't be a level. Weight in a distant band can pull a mark far out, and the centre too.", "The shares of the highest filled and the lowest empty state are means over any states that are degenerate with them. Those within 0.3 eV can differ, since a flatter band nearby can outweigh that state.", "The rest of the states lies in shells that aren't named, such as most elements' outer s, or in no orbital, as between the atoms. Most metals' empty p shells aren't projected on, so their neighbours' counts and shares take in part of that weight.", "The empty d shell of Cs isn't projected on, so the other atoms' shares take in part of that weight.", "These states are calculated without spin–orbit coupling, which would split Cs 5p and Tl 6p.", "The remaining notes are on the crystal's structure and ground state.", "Without spin–orbit coupling, the gap in r²SCAN+rVV10 of a halide of Tl or Pb is typically about 10% too narrow.", "With spin–orbit coupling a gap in r²SCAN+rVV10 is usually too narrow, so it needn't be nearer the real one than the gap without."], "values": {"filled_shells": {"Cs 5p": {"electrons_per_atom": 6.0, "centre_eV": -6.57, "lower_mark_eV": -6.7, "upper_mark_eV": -6.3}, "K 3p": {"electrons_per_atom": 6.0, "centre_eV": -11.75, "lower_mark_eV": -11.8, "upper_mark_eV": -11.7}, "Tl 6s": {"electrons_per_atom": 1.9, "centre_eV": -3.17, "lower_mark_eV": -4.4, "upper_mark_eV": -0.1}, "Tl 6p": {"electrons_per_atom": 0.8, "centre_eV": null, "lower_mark_eV": null, "upper_mark_eV": -1.4}, "Cl 3p": {"electrons_per_atom": 5.7, "centre_eV": -1.31, "lower_mark_eV": -2.2, "upper_mark_eV": -0.6}}, "shares_within_0.3_eV_of_the_valence_band_top_percent": {"Cl 3p": 70, "Tl 6s": 27, "Tl 6p": 1, "the rest": 3}, "shares_within_0.3_eV_of_the_conduction_band_bottom_percent": {"Tl 6p": 76, "Cl 3p": 12, "Tl 6s": 1, "the rest": 11}, "shares_of_the_highest_filled_state_percent": {"Cl 3p": 71, "Tl 6s": 27, "the rest": 2}, "shares_of_the_lowest_empty_state_percent": {"Tl 6p": 76, "Cl 3p": 12, "the rest": 11}}, "structure": {"cell": {"a": 7.986, "b": 4.397, "c": 12.03, "beta": 102.99}, "sites": [["Cs", "2e", 0.1581, 0.25, 0.2012], ["K", "2e", 0.735, 0.25, 0.451], ["Tl", "2e", 0.3676, 0.25, 0.8575], ["Cl", "2e", 0.0592, 0.25, 0.6556], ["Cl", "2e", 0.54, 0.25, 0.6477], ["Cl", "2e", 0.7663, 0.25, 0.0087]], "relaxed_in": "r²SCAN+rVV10", "starting_structure": "a calculated one from the Alexandria database"}, "ground_state": {"method": "r²SCAN+rVV10", "program": "our DFT code", "energy_above_hull_meV_per_atom": 47, "magnetic_order": "none"}, "notes_on_the_results": {"notes": ["Part of Tl 6p lies far down, among the s bands, which pull its lower mark down to −13.7 eV, and can pull its centre too, which comes out at −3.92 eV, so neither is given as a value.", "The highest energy at which Cs 5p holds most of the states is −6.32 eV, and the next band begins 1.90 eV above that. The highest energy at which K 3p holds most of the states is −11.57 eV, and the next band begins 1.80 eV above that."]}, "run_times": {"this_property": ["Our DFT code, r²SCAN+rVV10 single point with density of states (12 atoms, 72 k-points, 455-point k-mesh for the density of states): 43 s on 16 vCPUs (Intel Xeon)."]}}